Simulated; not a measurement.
{"material": "La3MgBi5", "space_group": "P6_3/mcm (193)", "method": "Plane-wave PAW DFT in our DFT code, on a perfect, fully ordered crystal, which may really be disordered, or stable only at another pressure or temperature. The main method, r²SCAN, relaxed it at 0 K within its space group, and searched its primitive cell for a lower electronic or magnetic state. Its Fermi surface is in r²SCAN, PBEsol, LAK (the meta-GGA of Lebeda, Aschebrock and Kümmel), HSE06 and r²SCAN with spin–orbit coupling, all from that structure and any moments, with no further search. Spin–orbit coupling is left out unless it's named. The interpolated bands were cut into sheets at a row of energies, for a thermal mean at 295 K, and Chambers's formula was summed over the electrons' semiclassical orbits on them, without magnetic breakdown. Except in any section on phonons, the scattering isn't calculated. Every state is assumed to have either the same mean free path λ or the same relaxation time, whose size then cancels from the weak-field Hall coefficient. In r²SCAN, PBEsol, LAK, HSE06 and r²SCAN with spin–orbit coupling the sheets are the program's coarser ones, since the run with the usual ones failed. The Hall tensors for assumed scattering in r²SCAN, PBEsol, LAK, HSE06 and r²SCAN with spin–orbit coupling, at 295 K, and any bands' parts of them, come instead from further runs, in which our own code summed the weak-field limit of Chambers's formula over the sheets' triangles, with no orbits. Those sheets were cut at the usual accuracy. In r²SCAN with spin–orbit coupling that sum took a denser row of energies, since its terms change sharply with energy.", "definitions": "The Hall tensor R is that of E = (R B) × J, and is negative for electrons. Its mean is a third of its trace. The Hall density is 1/|eR|, from that mean, and counts the carriers only for a single round pocket. ρλ is the resistivity times an equal path, and its mean is that of the mean conductivity. The Hall mobility is the size of the mean R over the mean resistivity, so in an anisotropic metal it mixes directions. It's left out where the anisotropy is extreme, or puts it above the mobility for every choice of axes. The ballistic conductance is per area of the named plane. x lies along a, y in the plane of a and b, and z at right angles to both.", "tests": "Our tests, as shares of a Hall tensor's largest component (or of 0.5e-10 m³/C, if that is more), for assumed scattering: in the main method, finer meshes and sheets moved about 4,000 metals' tensors at 0 K by a median 0.3%, about one in 100 by over 10%, and the worst by 56%. Our own sum over the triangles stands in for the orbits where the usual sheets failed, where ρλ differs over tenfold between directions, or where the tensors at 0 and 295 K lie very far apart. In PBEsol, VASP with BoltzTraP2 repeated 131 cells of up to 8 atoms within a median 2.5% for equal paths and 5% for equal times, though a tenth were over about 20% off, and the worst 73%. The finer settings moved the mean transverse magnetoresistance at 100 T nm by a median 0.3% of itself and up to 20%, where it's over 0.001%. HSE06's k-mesh is twice as coarse as the others', and neither it nor the phonons' meshes were tested.", "lab_check": "Our Hall coefficients missed their lab check, which was fixed beforehand for equal paths. In 15 nonmagnetic compounds at room temperature, two of them silicides and none an aluminide, the main method's differed from the measured ones by a median 59%, with one sign wrong, and 5 of 14 elements' signs were wrong too. For equal times the compounds' differed by 57%, with no sign wrong. With the phonons' own scattering they differed by 39%, with no sign wrong, in the 14 that gave a value. Most of the measurements are of films or were read off figures, and three doubtful ones were left out. Other studies of three of our worst misses, which we looked for only afterwards, differ from those used by up to tenfold and lie nearer to ours, so these figures may overstate our errors up to twofold.", "series": ["Crystals in P6_3/mcm with 4+6 Bi, 6 La and 2 X in the primitive cell: Hall coefficients"], "doubts": ["Dispersion may matter to its structure, and was left out, so any weakly bound layers or chains may lie too far apart.", "Some of these results are doubtful; see the notes after them."], "with_the_phonons'_scattering": "Its phonons weren't calculated, so its stability is unchecked too.", "Hall_coefficient_at_295_K_for_assumed_scattering_1e-10_m3_C": {"r²SCAN": {"equal_mean_free_paths": {"field along a": -4.3, "field along c": 16.2, "mean": 2.55}, "equal_relaxation_times": {"field along a": 2.52, "field along c": 30.6, "mean": 11.9}}, "PBEsol": {"equal_mean_free_paths": {"field along a": -2.15, "field along c": 15.8, "mean": 3.82}, "equal_relaxation_times": {"field along a": 1.83, "field along c": 30.1, "mean": 11.2}}, "LAK": {"equal_mean_free_paths": {"field along a": -4.61, "field along c": 14.8, "mean": 1.85}, "equal_relaxation_times": {"field along a": 1.46, "field along c": 28.2, "mean": 10.4}}, "HSE06": {"equal_mean_free_paths": {"field along a": -2.51, "field along c": 17.2, "mean": 4.07}, "equal_relaxation_times": {"field along a": 1.43, "field along c": 30.7, "mean": 11.2}}, "r²SCAN with spin–orbit coupling": {"equal_mean_free_paths": {"field along a": -1.74, "field along c": 5.85, "mean": 0.79}, "equal_relaxation_times": {"field along a": -13.2, "field along c": 1.75, "mean": -8.23}}}, "its_mean_for_equal_paths": {"sign": "All 5 methods with a value have it positive, though they share that assumption.", "range_across_methods_1e-10_m3_C": 3.28, "as_percent_of_their_mean_size": 130.0, "equal_times_give_the_opposite_sign_in": ["r²SCAN with spin–orbit coupling"]}, "from_that_mean": {"r²SCAN": {"sign": "as of holes", "Hall_density_1e22_per_cm3": 2.45, "Hall_density_per_atom": 0.756, "Hall_mobility_for_each_nm_of_path_cm2_V_s": 0.827}, "PBEsol": {"sign": "as of holes", "Hall_density_1e22_per_cm3": 1.63, "Hall_density_per_atom": 0.503, "Hall_mobility_for_each_nm_of_path_cm2_V_s": 1.22}, "LAK": {"sign": "as of holes", "Hall_density_1e22_per_cm3": 3.37, "Hall_density_per_atom": 1.04, "Hall_mobility_for_each_nm_of_path_cm2_V_s": 0.608}, "HSE06": {"sign": "as of holes", "Hall_density_1e22_per_cm3": 1.53, "Hall_density_per_atom": 0.472, "Hall_mobility_for_each_nm_of_path_cm2_V_s": 1.33}}, "by_band_in_r²SCAN_for_equal_paths": {"about": "The bands near the Fermi level, upwards in energy, but for those with next to no part. Two that a screw axis sticks together on a face of the zone count as one.", "bands": [{"percent_of_the_conductivity": 0.0, "part_of_the_mean_Hall_coefficient_1e-10_m3_C": 0.009}, {"percent_of_the_conductivity": 45.1, "part_of_the_mean_Hall_coefficient_1e-10_m3_C": 15.1}, {"percent_of_the_conductivity": 54.6, "part_of_the_mean_Hall_coefficient_1e-10_m3_C": -12.5}, {"percent_of_the_conductivity": 0.3, "part_of_the_mean_Hall_coefficient_1e-10_m3_C": -0.151}]}, "magnetoresistance": {"about": "The rise of the resistivity in a field, in % and to no finer than 0.001, for equal paths. It depends only on the field times the path. A mean is over fields and currents along x, y and z. These values have no lab check.", "transverse_mean": {"r²SCAN": {"100 T nm": 6.5, "1000 T nm": 96.0}, "PBEsol": {"100 T nm": 6.6, "1000 T nm": 100.0}, "LAK": {"100 T nm": 6.5, "1000 T nm": 97.0}, "HSE06": {"100 T nm": 6.3, "1000 T nm": 92.0}, "r²SCAN with spin–orbit coupling": {"100 T nm": 6.3, "1000 T nm": 150.0}}, "longitudinal_mean": {"r²SCAN": {"100 T nm": 2.6, "1000 T nm": 27.0}, "PBEsol": {"100 T nm": 2.7, "1000 T nm": 28.0}, "LAK": {"100 T nm": 2.7, "1000 T nm": 28.0}, "HSE06": {"100 T nm": 2.6, "1000 T nm": 27.0}, "r²SCAN with spin–orbit coupling": {"100 T nm": 2.8, "1000 T nm": 30.0}}, "in_r²SCAN_at_100_T_nm": {"field along x": {"current along x": 3.1, "current along y": 6.9, "current along z": 7.4}, "field along y": {"current along x": 6.8, "current along y": 3.2, "current along z": 7.4}, "field along z": {"current along x": 5.2, "current along y": 5.2, "current along z": 1.3}}}, "Fermi_surface": {"r²SCAN": {"rho_lambda_1e-16_ohm_m2": {"along a": 37.9, "along c": 22.4, "mean": 30.8}, "mean_speed_1e5_m_s": 4.36, "ballistic_conductance_1e15_S_m2": {"(0001)": 0.28, "(10-10)": 0.203, "(11-20)": 0.206, "(10-11)": 0.272}}, "PBEsol": {"rho_lambda_1e-16_ohm_m2": {"along a": 38.7, "along c": 22.9, "mean": 31.4}, "mean_speed_1e5_m_s": 4.11, "ballistic_conductance_1e15_S_m2": {"(0001)": 0.276, "(10-10)": 0.2, "(11-20)": 0.202, "(10-11)": 0.267}}, "LAK": {"rho_lambda_1e-16_ohm_m2": {"along a": 37.2, "along c": 22.5, "mean": 30.5}, "mean_speed_1e5_m_s": 4.47, "ballistic_conductance_1e15_S_m2": {"(0001)": 0.28, "(10-10)": 0.207, "(11-20)": 0.21, "(10-11)": 0.274}}, "HSE06": {"rho_lambda_1e-16_ohm_m2": {"along a": 37.3, "along c": 22.8, "mean": 30.7}, "mean_speed_1e5_m_s": 4.87, "ballistic_conductance_1e15_S_m2": {"(0001)": 0.278, "(10-10)": 0.205, "(11-20)": 0.209, "(10-11)": 0.271}}, "r²SCAN with spin–orbit coupling": {"rho_lambda_1e-16_ohm_m2": {"along a": 71.9, "along c": 36.5, "mean": 54.3}, "mean_speed_1e5_m_s": 3.26, "ballistic_conductance_1e15_S_m2": {"(0001)": 0.17, "(10-10)": 0.11, "(11-20)": 0.11, "(10-11)": 0.159}}}, "at_0_K": {"Hall_coefficient_1e-10_m3_C": {"r²SCAN": {"equal_mean_free_paths": {"field along a": -6.36, "field along c": 18.3, "mean": 1.86}, "equal_relaxation_times": {"field along a": 5.33, "field along c": 32.2, "mean": 14.3}}, "r²SCAN with spin–orbit coupling": {"equal_mean_free_paths": {"field along a": -29.2, "field along c": -39.4, "mean": -32.6}, "equal_relaxation_times": {"field along a": -27.2, "field along c": -30.8, "mean": -28.4}}}, "largest_change_of_a_component_with_finer_meshes_and_sheets_in_r²SCAN": {"equal_mean_free_paths": {"1e-10_m3_C": 0.62, "percent_of_the_largest_component": 3.4}, "equal_relaxation_times": {"1e-10_m3_C": 0.44, "percent_of_the_largest_component": 1.4}}}, "copper_calculated_likewise": {"Hall_coefficient_at_295_K_1e-10_m3_C": {"with_the_phonons'_scattering": {"r²SCAN": -0.399, "PBEsol": -0.389, "RPBE": -0.477}, "equal_mean_free_paths": {"r²SCAN": -0.357, "PBEsol": -0.358, "LAK": -0.35, "HSE06": -0.375}, "equal_relaxation_times": {"r²SCAN": -0.452, "PBEsol": -0.453, "LAK": -0.444, "HSE06": -0.472}}, "transverse_magnetoresistance_at_100_T_nm_percent": {"r²SCAN": 0.027, "PBEsol": 0.027, "LAK": 0.027, "HSE06": 0.028}}, "structure_in_r²SCAN": {"conventional_cell": {"lengths_A": [9.8661, 9.8661, 6.5826], "angles_deg": [90.0, 90.0, 120.0]}, "primitive_vectors_A": [[9.8661, 0.0, 0.0], [-4.933, 8.5443, 0.0], [0.0, 0.0, 6.5826]], "fractional_sites": [["La", 0.3792, 0.0, 0.25], ["La", 0.0, 0.3792, 0.25], ["La", 0.6208, 0.6208, 0.25], ["La", 0.6208, 0.0, 0.75], ["La", 0.0, 0.6208, 0.75], ["La", 0.3792, 0.3792, 0.75], ["Mg", 0.0, 0.0, 0.0], ["Mg", 0.0, 0.0, 0.5], ["Bi", 0.3333, 0.6667, 0.0], ["Bi", 0.6667, 0.3333, 0.5], ["Bi", 0.6667, 0.3333, 0.0], ["Bi", 0.3333, 0.6667, 0.5], ["Bi", 0.7356, 0.0, 0.25], ["Bi", 0.0, 0.7356, 0.25], ["Bi", 0.2644, 0.2644, 0.25], ["Bi", 0.2644, 0.0, 0.75], ["Bi", 0.0, 0.2644, 0.75], ["Bi", 0.7356, 0.7356, 0.75]]}, "notes_on_the_results": {"doubts": ["In HSE06 the program warned of a possible lower state, with a gap or unpaired spins, though true metals can get that warning too. None was searched for.", "For a field along at least one axis, the Hall coefficient's sign depends on the scattering.", "In r²SCAN its bands' parts of the mean Hall coefficient for equal paths nearly cancel, so unequal scattering could change even its sign."]}, "run_times": ["r²SCAN relaxation of the crystal, with a search for lower electronic states, in our DFT code (18 atoms): 243 s on 32 vCPUs (AMD EPYC 9755).", "r²SCAN Fermi sheets at 295 K, with their orbits in a magnetic field, in our DFT code, in which at least one calculation stopped for want of memory: 121 s on 16 vCPUs (Intel Xeon).", "r²SCAN Fermi sheets at 295 K, with their orbits in a magnetic field, in our DFT code (18 atoms): 265 s on 16 vCPUs (Intel Xeon).", "r²SCAN Fermi sheets at 0 K, with their orbits in a magnetic field, in our DFT code, 2 runs (18 atoms): 121 to 149 s each on 16 vCPUs (AMD EPYC, AMD EPYC 9755).", "PBEsol Fermi sheets at 295 K, with their orbits in a magnetic field, in our DFT code, in which at least one calculation stopped for want of memory: 153 s on 16 vCPUs (Intel Xeon).", "PBEsol Fermi sheets at 295 K, with their orbits in a magnetic field, in our DFT code (18 atoms): 170 s on 16 vCPUs (AMD EPYC).", "LAK Fermi sheets at 295 K, with their orbits in a magnetic field, in our DFT code, in which at least one calculation stopped for want of memory: 163 s on 16 vCPUs (AMD EPYC).", "LAK Fermi sheets at 295 K, with their orbits in a magnetic field, in our DFT code (18 atoms): 186 s on 16 vCPUs (Intel Xeon).", "HSE06 Fermi sheets at 295 K, with their orbits in a magnetic field, in our DFT code, in which at least one calculation stopped for want of memory: 202 s on 16 vCPUs (AMD EPYC).", "HSE06 Fermi sheets at 295 K, with their orbits in a magnetic field, in our DFT code (18 atoms): 209 s on 16 vCPUs (AMD EPYC).", "r²SCAN with spin–orbit coupling Fermi sheets at 295 K, with their orbits in a magnetic field, in our DFT code, in which at least one calculation stopped for want of memory: 807 s on 16 vCPUs (Intel Xeon).", "r²SCAN with spin–orbit coupling Fermi sheets at 295 K, with their orbits in a magnetic field, in our DFT code (18 atoms): 258 s on 16 vCPUs (AMD EPYC 9755).", "r²SCAN with spin–orbit coupling Fermi sheets at 0 K, with their orbits in a magnetic field, in our DFT code (18 atoms): 226 s on 16 vCPUs (AMD EPYC).", "r²SCAN Fermi sheets at 295 K, for the sum over their triangles, in our DFT code, in which at least one calculation stopped for want of memory: 174 s on 16 vCPUs (AMD EPYC).", "r²SCAN Fermi sheets at 295 K, for the sum over their triangles, in our DFT code (18 atoms): 1,932 s on 32 vCPUs (AMD EPYC).", "PBEsol Fermi sheets at 295 K, for the sum over their triangles, in our DFT code, in which at least one calculation stopped for want of memory: 127 s on 16 vCPUs (AMD EPYC).", "PBEsol Fermi sheets at 295 K, for the sum over their triangles, in our DFT code (18 atoms): 602 s on 32 vCPUs (AMD EPYC).", "LAK Fermi sheets at 295 K, for the sum over their triangles, in our DFT code, in which at least one calculation stopped for want of memory: 159 s on 16 vCPUs (AMD EPYC).", "LAK Fermi sheets at 295 K, for the sum over their triangles, in our DFT code (18 atoms): 2,893 s on 32 vCPUs (Intel Xeon).", "HSE06 Fermi sheets at 295 K, for the sum over their triangles, in our DFT code, in which at least one calculation stopped for want of memory: 477 s on 16 vCPUs (Intel Xeon).", "HSE06 Fermi sheets at 295 K, for the sum over their triangles, in our DFT code (18 atoms): 1,171 s on 32 vCPUs (AMD EPYC).", "r²SCAN with spin–orbit coupling Fermi sheets at 295 K, for the sum over their triangles, in our DFT code, in which at least one calculation stopped for want of memory, 2 runs: 242 to 422 s each on 16 vCPUs (AMD EPYC, Intel Xeon).", "r²SCAN with spin–orbit coupling Fermi sheets at 295 K, for the sum over their triangles, in our DFT code, 2 runs (18 atoms): 1,795 to 4,104 s each on 32 vCPUs (AMD EPYC)."]}